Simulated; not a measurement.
{"formula": "TlPbGeTe3", "space_group": "P2_1/m", "property": "plasma frequency and Fermi velocity", "method": {"name": "r²SCAN+rVV10", "program": "The DFT code and BoltzTraP2 26.3.1", "known_error": "In our tests on 28 metals, its plasma frequencies missed the measured ones by 13% in the median and were mostly too high, most of all in the magnets Fe and FeSn, at 1.7 and 2.6 times the measured."}, "notes": ["BoltzTraP2 interpolated the bands from 402 irreducible k-points. The sums over the Fermi surface are at 300 K, without spin–orbit coupling. The plasma frequency is Drude's, unscreened. All electrons are taken to have one mean free path λ, which isn't calculated. Correlations that make electrons heavier are left out."], "structure": {"cell": {"a": 8.546, "b": 4.901, "c": 9.815, "beta": 101.6}, "sites": [["Tl", "2e", 0.2295, 0.25, 0.2608], ["Pb", "2e", 0.6765, 0.25, 0.1032], ["Ge", "2e", 0.1006, 0.25, 0.6163], ["Te", "2e", 0.0566, 0.25, 0.8745], ["Te", "2e", 0.5228, 0.25, 0.7941], ["Te", "2e", 0.796, 0.25, 0.4593]], "relaxed_in": "r²SCAN+rVV10", "starting_structure": "a calculated one from the Alexandria database"}, "values": {"plasma_frequency_eV": 2.12, "rms_fermi_velocity_1e5_m_per_s": 6.22, "resistivity_times_mean_free_path_1e-16_ohm_m2": 69.9, "lowest_plasma_frequency_eV": 0.89, "highest_plasma_frequency_eV": 3.3, "resistivity_times_mean_free_path_along_best_axis_1e-16_ohm_m2": 29.3, "resistivity_times_mean_free_path_along_worst_axis_1e-16_ohm_m2": 358}, "ground_state": {"method": "r²SCAN+rVV10", "program": "dft", "energy_above_hull_meV_per_atom": 79, "magnetic_order": "none"}, "notes_on_the_results": {"notes": ["The plasma frequency is 3.30 eV along b, 1.34 at 6° from [101] and 0.89 at 14° from [10−1], with a root mean square of 2.12. On their own k-mesh, these sums have 0.15 states per eV and atom at the Fermi level.", "The resistivity times λ is 29.3 × 10⁻¹⁶ Ω m² along b, 167 at 5° from [101] and 358 at 13° from [10−1], with a harmonic mean of 69.9."]}, "run_times": {"this_property": ["r²SCAN+rVV10 single point with band energies, 5 runs (12 atoms, 120 k-points): from 17 s (bands at 56 k-points) to 52 s (bands at 320 k-points) on 16 vCPUs (Intel Xeon), summing to 3.2 min.", "BoltzTraP2, band interpolation and Boltzmann transport, 3 runs (12 atoms, 4 bands): from 2 s (56 irreducible k-points) to 2 s (402 irreducible k-points) on 4 vCPUs (AMD EPYC), summing to 6 s.", "Together these used 52 vCPU-minutes."]}}